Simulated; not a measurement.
{"formula": "Rb2NaCrH6", "space_group": "Fm-3m", "property": "refractive index and optical absorption", "method": {"name": "r²SCAN by independent particles, moved to HSE06's gap, without excitons, local fields, phonons or spin–orbit coupling", "program": "dft", "known_error": "We have no test on magnets, and in our tests on 54 other crystals with direct gaps over 1.2 eV, it missed the refractive index measured below the gap by 3% on average."}, "notes": ["In a magnet one shift for all transitions is crude, and those within an ion's own shell, which colour many such crystals, are missing.", "HSE06 can open a false gap in a magnetic chalcogenide, pnictide or intermetallic compound of V, Cr, Fe, Co or Ni that is really a metal, or make a real gap far too wide: in one of our tests three times the measured one.", "The onsets share the error of HSE06's gap. In our tests on 44 magnetic insulators of 3d metals, HSE06 missed the measured gap, mostly an edge of absorption, by 0.7 eV on average, and was usually too wide.", "The remaining notes are on the crystal's structure and ground state.", "r²SCAN can choose the wrong magnetic order, or give one to a crystal that really has none."], "caution": "Some of these results are doubtful; see the notes after them.", "structure": {"cell": {"a": 8.357}, "sites": [["Rb", "8c", 0.25, 0.25, 0.25], ["Na", "4a", 0, 0, 0], ["Cr", "4b", 0.5, 0.5, 0.5], ["H", "24e", 0.2886, 0, 0]], "relaxed_in": "r²SCAN", "starting_structure": "a calculated one from the Alexandria database"}, "values": {"refractive_index_at_long_wavelengths": 1.72, "electronic_permittivity": 2.94, "refractive_index_at_589_nm": 1.75, "abbe_number": 29, "onset_of_direct_absorption_at_1_per_μm_eV": 5.37, "onset_above_band_gap_eV": 0.83, "onset_of_direct_absorption_at_10_per_μm_eV": 5.61, "direct_absorption_at_589_nm_per_μm": 0, "efficiency_of_an_ideal_solar_cell_0.5_μm_thick_by_direct_absorption_percent": 0.0}, "ground_state": {"method": "r²SCAN", "program": "dft", "energy_above_hull_meV_per_atom": 0, "magnetic_order": "antiferromagnetic"}, "notes_on_the_results": {"notes": ["Every transition is moved up by 1.56 eV, which makes the least direct gap 4.58 eV, as in HSE06. The band gap in HSE06 is 4.54 eV, and without phonons nothing is absorbed between the two.", "The transition across r²SCAN's least direct gap is forbidden or nearly so: its Kane energy 2|p|²/m is under 0.01 eV. The first transition at that point whose mean Kane energy is 1 eV or more lies 0.79 eV higher.", "Direct absorption that is under 1 per μm, but can still matter in a thick piece, begins at the least direct gap of 4.58 eV.", "The polarisations' onsets lie close together: their spread, from where one reaches 1 per μm to where all do, is 0.02 eV.", "Up to 12 eV, the mean ε₂, smoothed by 0.1 eV, has 5 peaks, of which the lowest in energy and the most prominent are 7.3 at 6.4 eV, 3.6 at 7.4 eV, 3.5 at 8.7 eV and 3.0 at 10.8 eV.", "The order of its spins splits polarisations that the given structure makes alike, so the spread of the onsets is unsure, and the birefringence may owe something to that order.", "The remaining notes are on the crystal's structure and ground state.", "Without a U, the gap in r²SCAN of a compound with moments on an open d shell can be several times too narrow."]}, "run_times": {"this_property": ["HSE06 single point with band energies (20 atoms, 32 k-points, bands at 1 k-point, spin-polarised): 39 s on 16 vCPUs (Intel Xeon).", "r²SCAN single point with independent-particle optics (20 atoms, 216 k-points, 119 bands, k·p interpolation between the k-points, spin-polarised): 34 s on 16 vCPUs (Intel Xeon).", "r²SCAN single point with independent-particle optics (20 atoms, 216 k-points, 1 k-point for the optics, 43 empty bands, spin-polarised): 22 s on 16 vCPUs (Intel Xeon).", "Together these used 25 vCPU-minutes."]}}